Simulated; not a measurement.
{"material": "amorphous Al₆₆Si₂₄Y₁₀ oxide", "family": "amorphous high-κ oxides", "design": {"base": "Al", "second": "Si", "second_percent": 24, "third": "Y", "third_percent": 10, "fourth": null, "fourth_percent": 0, "nitrogen": 0}, "nominal_atomic_percent": {"Al": 25.19, "O": 61.83, "Si": 9.16, "Y": 3.82}, "method": "One cell of this glass, which learned potentials quenched from the melt and DFT then relaxed. One cell's values scatter about the glass's. Springs kept the hot anions from pairing. So fast a quench leaves more disorder than a real glass has, and the composition may really crystallise or unmix. VASP then calculated the cells in r²SCAN+rVV10 at one k-point, without spin. A cell counts as relaxed if no force is over 0.15 eV/Å. A learned potential proposes how the ions follow a strain or a field, and directions in which it slides are pinned. That can leave one cell's modulus a fifth too high. The moduli are Voigt's averages, an upper bound. Neighbours are counted within 1.32 times the cation's usual distance to its three nearest anions, and their means are over the cations. The mean bond length averages each kind of bond's median. The formation energy is from the elements' crystals and molecules, whose runs had their own cutoff and k-meshes, with no correction. The electrons' responses are plain r²SCAN's. The spectrum is of independent electrons on a finer mesh, with the empty bands raised by HSE06's shift. Tauc's line is fitted where α is 30,000 to 200,000 per cm, and no gap is given where it ends well below the cells' lowest transitions. The index is at 633 nm, from ε∞ in a finite field, with that spectrum's dispersion.", "check_against_measurements": {"summary": "Against measurements on dense films and bulk glasses of oxides and oxynitrides, this method's mean error, and its root-mean-square error in a change, were: density 1% low and 5% (45 cases); Young's modulus 18% low and 21% (29 cases); index 1% high and 3% (34 cases); dielectric constant κ 3% low and 37% (76 cases); Tauc gap 13% low and 23% (31 cases, and 1 with no value). Over amorphous materials of all sorts, they were 1% high and 2% for 50 bond lengths, and 1% high and 13% for 53 coordination numbers. No formation energy or thermal conductivity was compared.", "properties": {"density": {"bar": "met", "least_change_taken_as_resolved": "12%"}, "Young's modulus": {"bar": "missed, with an error in a change of 21% (23% among films), against a bar of 11% and 64% for predicting no change", "least_change_taken_as_resolved": "26%"}, "refractive index": {"bar": "missed, with an error in a change of 4.1% among films, against a bar of 3.5% and 19% for predicting no change", "least_change_taken_as_resolved": "7%"}, "dielectric constant κ": {"bar": "missed, with an error in a change of 37% (45% among films), against a bar of 15% and 90% for predicting no change", "least_change_taken_as_resolved": "57%"}, "Tauc gap": {"bar": "missed, with an error in a change of 23%, against a bar of 9% and 39% for predicting no change", "least_change_taken_as_resolved": "26%"}, "mean bond length": {"bar": "missed, with an error in a change of 2.7% among films, against a bar of 2% and 22% for predicting no change", "least_change_taken_as_resolved": "4%"}, "mean coordination number": {"bar": "missed, with an error in a change of 13% (15% among films), against a bar of 10% and 69% for predicting no change", "least_change_taken_as_resolved": "17%"}}}, "atoms_in_the_cell": {"Al": 24, "O": 60, "Si": 9, "Y": 4}, "density_g_per_cm3": 3.066, "youngs_modulus_gpa": 105.345, "mean_coordination": 4.541, "mean_bond_length_angstrom": 1.841, "formation_energy_ev_per_atom": -3.216, "bulk_modulus_gpa": 81.179, "shear_modulus_gpa": 41.031, "failures": [], "structure_from_the_learned_potential": {"cubic_cell_side_angstrom": 10.641, "positions_angstrom": {"Al": [[1.758, 0.989, 0.734], [8.668, 4.042, 1.853], [9.891, 2.502, 10.094], [0.955, 8.867, 1.122], [4.731, 2.653, 5.38], [8.439, 0.675, 4.532], [5.815, 0.899, 2.865], [8.826, 5.711, 4.014], [3.576, 6.667, 7.865], [7.706, 3.741, 9.347], [4.94, 4.408, 9.47], [6.624, 7.077, 8.243], [7.086, 6.184, 0.12], [4.568, 2.076, 10.637], [2.561, 4.214, 7.1], [3.54, 5.479, 4.716], [1.012, 4.498, 3.099], [6.313, 7.267, 5.463], [1.182, 7.369, 3.442], [1.957, 5.952, 0.591], [8.653, 8.984, 10.046], [5.901, 4.711, 3.689], [9.108, 8.351, 4.475], [3.4, 3.578, 1.848]], "O": [[7.173, 8.312, 6.98], [3.717, 4.936, 8.365], [2.126, 9.9, 0.34], [3.538, 6.72, 0.382], [3.668, 1.241, 9.389], [7.501, 4.767, 2.999], [9.945, 4.802, 2.842], [9.33, 2.602, 1.181], [4.843, 1.852, 3.876], [5.874, 2.869, 9.448], [7.651, 7.536, 9.755], [5.811, 9.81, 2.951], [6.255, 3.721, 5.247], [4.945, 7.603, 8.365], [9.753, 1.773, 4.216], [7.482, 1.291, 3.174], [3.181, 1.91, 1.272], [1.698, 8.34, 5.006], [6.643, 5.949, 6.77], [7.46, 3.529, 7.55], [2.327, 2.55, 7.541], [10.178, 7.035, 4.055], [9.66, 4.03, 9.143], [4.068, 7.844, 2.756], [1.044, 5.455, 9.906], [7.582, 9.899, 0.543], [8.986, 9.857, 3.672], [5.187, 8.56, 5.183], [1.136, 7.152, 1.585], [4.959, 8.937, 0.482], [4.276, 4.405, 3.109], [7.971, 4.701, 0.358], [6.363, 5.452, 9.296], [0.958, 4.965, 7.351], [5.832, 10.386, 9.277], [7.758, 7.217, 4.408], [2.966, 10.488, 7.412], [1.443, 2.985, 3.798], [8.668, 4.831, 5.51], [8.292, 1.997, 9.508], [7.931, 0.179, 6.196], [0.614, 1.525, 10.21], [1.248, 0.458, 4.786], [0.706, 0.978, 2.244], [3.508, 3.902, 5.598], [3.427, 10.058, 3.922], [4.365, 3.872, 0.389], [9.616, 8.755, 6.142], [9.998, 9.211, 0.508], [8.695, 9.835, 8.502], [2.264, 7.73, 8.366], [4.798, 1.751, 6.927], [1.116, 9.158, 2.888], [6.015, 6.674, 1.355], [1.927, 4.491, 1.595], [1.925, 5.804, 3.9], [9.909, 6.608, 8.24], [5.617, 0.941, 0.994], [2.985, 6.238, 6.273], [5.26, 6.077, 4.582]], "Si": [[0.024, 5.265, 8.695], [3.348, 1.356, 7.759], [8.39, 9.395, 6.989], [4.673, 9.033, 3.762], [0.65, 1.599, 3.782], [7.314, 4.505, 6.287], [4.636, 7.498, 1.268], [1.899, 9.748, 4.234], [6.027, 10.156, 0.217]], "Y": [[3.51, 9.384, 9.148], [6.83, 1.265, 8.049], [0.845, 7.268, 6.796], [9.137, 0.466, 1.764]]}}, "structure_relaxed_by_dft": {"cubic_cell_side_angstrom": 10.627, "positions_angstrom": {"Al": [[1.76, 0.984, 0.732], [8.653, 4.02, 1.864], [9.875, 2.488, 10.074], [0.961, 8.853, 1.127], [4.73, 2.653, 5.37], [8.418, 0.691, 4.514], [5.806, 0.914, 2.842], [8.824, 5.705, 4.009], [3.559, 6.656, 7.86], [7.676, 3.716, 9.347], [4.925, 4.408, 9.467], [6.617, 7.062, 8.236], [7.077, 6.166, 0.131], [4.563, 2.076, 10.618], [2.554, 4.22, 7.084], [3.537, 5.473, 4.711], [1.014, 4.493, 3.092], [6.313, 7.263, 5.467], [1.19, 7.361, 3.441], [1.954, 5.942, 0.587], [8.646, 8.962, 10.031], [5.893, 4.72, 3.688], [9.097, 8.345, 4.456], [3.4, 3.566, 1.86]], "O": [[7.168, 8.295, 6.971], [3.696, 4.929, 8.367], [2.13, 9.885, 0.342], [3.529, 6.719, 0.378], [3.662, 1.248, 9.369], [7.492, 4.766, 3.003], [9.935, 4.795, 2.834], [9.329, 2.593, 1.181], [4.835, 1.873, 3.85], [5.862, 2.868, 9.437], [7.64, 7.516, 9.747], [5.803, 9.812, 2.936], [6.251, 3.719, 5.239], [4.936, 7.586, 8.345], [9.739, 1.78, 4.201], [7.471, 1.31, 3.148], [3.178, 1.906, 1.267], [1.709, 8.324, 5.009], [6.649, 5.937, 6.765], [7.456, 3.515, 7.545], [2.323, 2.552, 7.517], [10.169, 7.025, 4.045], [9.633, 4.019, 9.136], [4.058, 7.842, 2.762], [1.029, 5.451, 9.895], [7.574, 9.877, 0.537], [8.963, 9.853, 3.658], [5.205, 8.571, 5.184], [1.137, 7.139, 1.588], [4.947, 8.928, 0.481], [4.266, 4.421, 3.111], [7.939, 4.667, 0.37], [6.35, 5.444, 9.288], [0.939, 4.946, 7.342], [5.822, 10.368, 9.251], [7.751, 7.204, 4.4], [2.963, 10.473, 7.387], [1.453, 2.983, 3.788], [8.673, 4.821, 5.505], [8.275, 1.976, 9.504], [7.914, 0.176, 6.175], [0.623, 1.524, 10.189], [1.24, 0.462, 4.789], [0.712, 0.969, 2.239], [3.513, 3.898, 5.594], [3.426, 10.059, 3.927], [4.371, 3.869, 0.406], [9.607, 8.744, 6.124], [9.99, 9.188, 0.508], [8.683, 9.818, 8.49], [2.244, 7.717, 8.354], [4.799, 1.747, 6.91], [1.123, 9.145, 2.891], [6.006, 6.667, 1.366], [1.93, 4.483, 1.592], [1.924, 5.795, 3.902], [9.879, 6.601, 8.229], [5.614, 0.946, 0.981], [2.961, 6.205, 6.278], [5.251, 6.079, 4.597]], "Si": [[0.008, 5.252, 8.684], [3.345, 1.357, 7.738], [8.382, 9.384, 6.974], [4.673, 9.036, 3.764], [0.651, 1.598, 3.774], [7.318, 4.492, 6.283], [4.628, 7.495, 1.273], [1.899, 9.739, 4.243], [6.02, 10.143, 0.207]], "Y": [[3.495, 9.364, 9.128], [6.824, 1.256, 8.027], [0.827, 7.246, 6.777], [9.127, 0.459, 1.748]]}}, "run_times": ["melt and quench on the learned potential PET-MAD-S 1.6 (with VASP's single points, to correct its pressure), 6 runs (97 to 102 atoms): 4,506 to 7,490 s each on 4 vCPUs (AMD EPYC).", "r²SCAN+rVV10 relaxation in VASP, 6 runs (97 to 102 atoms): 192 to 434 s each on 16 vCPUs (AMD EPYC, Intel Xeon).", "r²SCAN response to a field in VASP, 4 runs (97 to 102 atoms): 575 to 1,531 s each on 16 vCPUs (AMD EPYC, Intel Xeon).", "r²SCAN+rVV10 force constants in VASP, 4 runs (97 to 102 atoms): 325 to 659 s each on 16 vCPUs (AMD EPYC).", "r²SCAN+rVV10 elastic constants in VASP, 6 runs (97 to 102 atoms): 473 to 1,046 s each on 16 vCPUs (AMD EPYC, Intel Xeon).", "HSE06 levels in VASP, 4 runs (97 to 102 atoms): 126 to 189 s each on 16 vCPUs (AMD EPYC, Intel Xeon).", "r²SCAN optical spectrum in VASP, 4 runs (97 to 102 atoms): 297 to 599 s each on 16 vCPUs (AMD EPYC, Intel Xeon)."]}